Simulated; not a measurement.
{"property": "adsorption energy", "adsorbate": "P(NMe2)3", "adsorbate_name": "tris(dimethylamino)phosphine", "adsorbate_formula": "C6H18N3P", "surface": "bare Cu(111)", "series": ["Adsorption of compounds of P on bare Cu(111), changing the ligands", "Adsorption of the compounds M(NMe2)3 on bare Cu(111), changing the central atom M", "Adsorption of P(NMe2)3 on the metals, nitrides and oxides that meet in selective deposition, changing the surface"], "definition": "The energy of the slab with one adsorbate, less those of the relaxed clean slab and the free adsorbate, so that a negative one means binding. It has no zero-point, thermal or spin–orbit term.", "method": "Plane-wave PAW DFT, with a dipole correction and Gaussian smearing of 0.2 eV, extrapolated to none. r²SCAN+rVV10 relaxed the slabs at a cutoff of 570 eV with a shifted 2×2 mesh, and their energies are single points with a shifted 4×4 mesh. rev-vdW-DF2 and vdW-DF2 each relaxed the lowest structure and its references again, with no search of its own (so a looser form may be lower in it) and with the slab scaled to its own lattice, at 510 eV (570 for vdW-DF2). The free adsorbate is in a box, at Γ with 0.01 eV of smearing, relaxed from a conformer that the learned potential OrbMol chose. The DFT code's cutoffs are the middle of a smooth edge, and its single points have its search for lower electronic states. The slab's runs have no spin.", "slab": "The slab was cut from the bulk crystal, with 4 atomic layers. The lowest 2 are held at the bulk's places. Its cell has 64 Cu, and one adsorbate on one side, which is 1.14 per nm².", "search": "The learned potential PET-MAD with D3 and another learned potential proposed poses from 240 starts and 48 further moves. DFT took a few steps in 7 trials, and went on to relax 4. The search was for the whole molecule, and didn't look for its reactions, whose products may lie much lower. Starts were put in contact, so a barrier may lie between the gas and a structure here.", "known_errors": "Against 16 measured energies of NH₃ and small organic molecules on Cu, Ag, Au and Pt, r²SCAN+rVV10 failed our check. It missed them by 0.22 eV on average (31% of their mean), always binding too strongly, and changes between like cases by 0.22 eV (42%). The other methods' errors in the energies were 11% in rev-vdW-DF2, 34% in vdW-DF2 and 55% in RPBE (4 cases). None of those adsorbates had P. Against the RPA on its own structures, on Cu, Ru, Mo and TiN, r²SCAN+rVV10 bound molecules more strongly by 0.42 eV on average (44%, in 38 cases), and atoms and radicals by 0.45 eV (12%, in 17). rev-vdW-DF2 did so by 21% and 13%. In 70 random cases, two searches that were at least as thorough as this one differed by over 0.05 eV in five (by up to 1.2 eV, or about 50%), and in a sixth only one of them found a minimum with the molecule whole. So a lower structure is missed in a few per cent or more. In 25 cases, 1.3 to 2 times the area moved the energy by 0.02 eV on average (1%), and 0.19 at most. On ten metallic faces two more held layers moved CO's and O's energies by 0.06 eV on average (2%), and by 0.13 at most.", "adsorption_energy_eV": {"r²SCAN+rVV10": -1.73, "rev-vdW-DF2": -1.33, "vdW-DF2": -0.83}, "agreement": "The 3 functionals agree on the sign. They span 0.90 eV, or 52% of r²SCAN+rVV10's value.", "log10_of_the_desorption_rate_per_s": {"about": "Only an estimate, which takes the binding energy for the barrier. Its prefactor of 1e16 per second is assumed, and could be off by two or three powers of ten. Each 0.1 eV of error in the energy is about another, and r²SCAN+rVV10 mostly binds too strongly, so the true rate is probably higher, and may lie outside the range. A reaction may come first.", "150 °C": {"r²SCAN+rVV10": -5, "range_over_the_functionals": [-5, 6]}, "300 °C": {"r²SCAN+rVV10": 1, "range_over_the_functionals": [1, 9]}}, "in_r²SCAN+rVV10": {"geometry": {"about": "A bond here is a distance within 0.4 Å of the sum of two covalent radii, or 0.3 Å with H.", "binding": "Its P is bonded to 1 Cu of the surface.", "bonds_to_the_surface": {"adsorbate P (which had bonds to 3 N) to surface Cu": {"ang": [2.3], "bond_index_ICOBI": [0.33]}}, "height_of_its_lowest_P_over_the_outermost_Cu_ang": 2.6, "its_most_changed_bonds_free_and_adsorbed_ang": {"P–N": [[1.74, 1.711], [1.699, 1.683], [1.699, 1.686]]}, "angles_free_and_adsorbed_deg": {"at its bonded P": [[97.1, 97.1, 111.0], [99.0, 102.2, 103.9]]}, "largest_move_in_the_slab_but_for_H_ang": {"Cu": 0.32}, "shortest_distance_to_its_periodic_images_ang": 3.54}, "parts_of_the_energy_eV": {"straining_the_slab": 0.19, "straining_the_adsorbate": 0.29, "between_its_periodic_images_without_the_slab": -0.03, "joining_the_two_in_those_shapes": -2.18}, "rVV10's_term_within_the_whole_eV": -0.8, "bader_charges_e": {"net_on_the_adsorbate's_atoms": 0.15, "at_its_closest_bonds_before_and_after": {"adsorbate P (which had bonds to 3 N)": [2.13, 2.32], "surface Cu": [-0.03, 0.04]}}, "dipole_of_the_free_adsorbate_debye": 1.23, "work_function_clean_and_covered_eV": [4.93, 3.05], "d_band_centre_of_the_clean_site_from_the_fermi_level_eV": {"Cu": -2.6}, "other_relaxed_structures": [{"binding": "Its P is bonded to 1 Cu of the surface; 1 of its N is bonded to 1 Cu of the surface.", "closest_bonds": ["adsorbate P (which had bonds to 3 N) to surface Cu, 2.23 Å", "adsorbate N (which had bonds to 2 C and 1 P) to surface Cu, 2.33 Å"], "energy_from_the_same_zero_eV": -1.71}], "structure": {"about": "In Å, from the slab's nearest atom, with z along the outward normal.", "cell_ang": [[10.07, 0.0, 0.0], [-5.035, 8.721, 0.0], [0.0, 0.0, 27.0]], "adsorbate": ["P 1.40 2.32 2.64", "C -0.64 0.49 3.11", "N 0.20 1.58 3.55", "C 0.22 1.73 5.00", "H -1.67 0.65 3.45", "H -0.29 -0.48 3.48", "H -0.66 0.45 2.02", "H 0.66 0.85 5.49", "H -0.81 1.84 5.36", "H 0.79 2.61 5.29", "C 2.92 0.27 3.45", "N 2.83 1.72 3.35", "C 4.11 2.28 2.98", "H 3.20 -0.20 2.48", "H 3.69 0.01 4.18", "H 1.97 -0.16 3.77", "H 4.03 3.34 2.72", "H 4.82 2.17 3.81", "H 4.55 1.76 2.10", "C 0.29 4.73 3.01", "N 1.45 3.90 3.24", "C 2.29 4.41 4.31", "H -0.35 4.31 2.23", "H -0.32 4.80 3.92", "H 0.58 5.74 2.70", "H 1.67 4.78 5.13", "H 2.95 3.64 4.70", "H 2.90 5.25 3.94"], "nearest_atoms_of_the_slab": ["Cu 0.00 0.00 0.00", "Cu 0.00 4.38 0.00", "Cu 3.79 2.19 -0.01", "Cu 1.26 2.19 0.35", "Cu 2.53 0.00 0.02", "Cu -1.27 2.19 0.01", "Cu 6.31 2.19 0.00", "Cu -2.52 0.01 0.01", "Cu 5.04 0.01 0.01", "Cu 1.26 6.56 0.02", "Cu 5.04 4.38 0.01", "Cu -2.52 4.38 0.02", "Cu 3.77 -2.16 0.01", "Cu 2.53 4.38 0.03", "Cu -1.26 -2.17 0.03", "Cu 1.26 -2.17 0.03"]}}, "as_the_other_functionals_relaxed_it": {"rev-vdW-DF2": {"lattice_longer_by_percent": 1.3, "bond_from_its_P_to_Cu_ang": 2.34}, "vdW-DF2": {"lattice_longer_by_percent": 5.4, "bond_from_its_P_to_Cu_ang": 2.48}}, "orbital_levels_from_the_vacuum_eV": {"about": "An empty level within 1.2 eV of the vacuum is left out.", "r²SCAN+rVV10": {"free_adsorbate": {"highest_filled": -4.72}}}, "runs_below": "They are those on the slab with its adsorbate, and any that ran out of memory. The references' had like inputs, and are left out with their warnings. The first steps were stopped after six on purpose, which the DFT code can call a failure.", "run_times": ["relaxations with a learned potential, and not DFT (92 atoms): 34 s on one shared H100.", "search for poses with the learned potential PET-MAD-S 1.6.0 and D3 (92 atoms): 1,036 s on 16 vCPUs (Intel Xeon).", "r²SCAN+rVV10 first steps from several poses in the DFT code, 2 runs (92 atoms): 701 to 973 s each on 8 vCPUs (AMD EPYC).", "r²SCAN+rVV10 relaxation, 4 runs (92 atoms): 348 to 1,153 s each on 8 vCPUs (AMD EPYC, Intel Xeon).", "r²SCAN+rVV10 single point, 4 runs (92 atoms): 350 to 605 s each on 16 vCPUs (AMD EPYC, Intel Xeon).", "rev-vdW-DF2 relaxation (92 atoms): 378 s on 8 vCPUs (AMD EPYC).", "rev-vdW-DF2 single point (92 atoms): 98 s on 16 vCPUs (AMD EPYC).", "vdW-DF2 relaxation (92 atoms): 532 s on 8 vCPUs (AMD EPYC).", "vdW-DF2 single point (92 atoms): 160 s on 16 vCPUs (AMD EPYC)."]}